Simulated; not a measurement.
{"formula": "CuPtPS2", "space_group": "Cmc2_1", "property": "Seebeck coefficient against doping and temperature", "of": {"carriers": "electrons"}, "method": {"name": "Boltzmann equation at a constant relaxation time, on r²SCAN's bands with spin–orbit coupling", "program": "The DFT code and BoltzTraP2 26.3.1", "known_error": "In our tests on six undoped semimetals at 300 K, it had the wrong sign in four, and missed the measured coefficients by 9 to 177 μV/K. In later tests with the DFT code on ScAs and WSi₂, whose bands overlap by over 1 eV, it had the right signs, and missed their small coefficients by up to 7 μV/K. In our tests on 18 doped crystals with gaps under 1 eV in r²SCAN, it missed 76 measured coefficients by 24 μV/K in the median, and nine in ten by under 100."}, "notes": ["BoltzTraP2 interpolated the bands from 370 k-points that symmetry leaves distinct, and misses further points near the edges by about 1 meV.", "Each mass is that of one parabolic band with as many electrons and the same conductivity or Seebeck coefficient. Those are of the electrons alone, and count the undoped crystal's own among them.", "The values without an axis are for grains of all orientations side by side.", "While one sign of carrier conducts, the coefficient depends on how the relaxation time changes with energy, and not on its length. The second set of values has scattering in proportion to the density of states, which in doped crystals missed measurements by more, nearly always falling short, and sometimes had the wrong sign.", "Doping only moves the Fermi level in the static crystal's bands, which is crude at 10²¹ per cm³. Phonon drag and polarons are left out, and whether the crystal can be so doped or so heated isn't calculated.", "The remaining notes are on the crystal's structure and ground state.", "r²SCAN puts Cu's and Ag's filled d levels too high, so such a compound's gap is typically 0.6 to 1.1 eV too narrow, and can close."], "caution": "Some of these results are doubtful; see the notes after them.", "values": {"net_doping_per_cm3": [1e+18, 1e+19, 1e+20, 1e+21], "seebeck_coefficient_microvolt_per_K": {"300 K": [-177, -280, -162, -78], "600 K": [-33, -106, -256, -133], "900 K": [-27, -45, -181, -168]}, "seebeck_coefficient_with_scattering_by_density_of_states_microvolt_per_K": {"300 K": [-62, -158, -23, -24], "600 K": [111, 83, -65, -42], "900 K": [102, 100, 56, -54]}, "seebeck_coefficient_by_axis_microvolt_per_K": {"a": {"300 K": [-89, -290, -181, -88], "600 K": [14, -61, -267, -143], "900 K": [-2, -19, -164, -171]}, "b": {"300 K": [-200, -279, -160, -72], "600 K": [-51, -122, -252, -126], "900 K": [-34, -52, -183, -162]}, "c": {"300 K": [-270, -272, -144, -65], "600 K": [-113, -175, -242, -123], "900 K": [-77, -95, -209, -167]}}, "conductivity_over_relaxation_time_1e18_per_ohm_m_s": {"300 K": [0.16, 0.61, 4.7, 31], "600 K": [1.4, 1.4, 3.8, 28], "900 K": [3.9, 3.9, 4.8, 25]}, "conductivity_over_relaxation_time_by_axis_1e18_per_ohm_m_s": {"a": {"300 K": [0.19, 0.64, 5.3, 43], "600 K": [2.1, 2.0, 4.9, 40], "900 K": [6.1, 6.1, 6.9, 36]}, "b": {"300 K": [0.12, 0.49, 3.7, 24], "600 K": [1.0, 1.1, 3.0, 21], "900 K": [2.8, 2.8, 3.5, 19]}, "c": {"300 K": [0.15, 0.69, 5.0, 25], "600 K": [1.0, 1.1, 3.5, 23], "900 K": [2.8, 2.8, 3.8, 20]}}, "undoped_seebeck_coefficient_microvolt_per_K": {"300 K": -51, "600 K": -25, "900 K": -25}, "undoped_seebeck_coefficient_with_scattering_by_density_of_states_microvolt_per_K": {"300 K": 36, "600 K": 113, "900 K": 102}, "undoped_seebeck_coefficient_by_axis_microvolt_per_K": {"a": {"300 K": 50, "600 K": 22, "900 K": 0}, "b": {"300 K": -80, "600 K": -42, "900 K": -32}, "c": {"300 K": -184, "600 K": -106, "900 K": -75}}, "undoped_conductivity_over_relaxation_time_1e18_per_ohm_m_s": {"300 K": 0.14, "600 K": 1.4, "900 K": 3.9}, "undoped_conductivity_over_relaxation_time_by_axis_1e18_per_ohm_m_s": {"a": {"300 K": 0.19, "600 K": 2.1, "900 K": 6.1}, "b": {"300 K": 0.11, "600 K": 1.0, "900 K": 2.8}, "c": {"300 K": 0.12, "600 K": 1.0, "900 K": 2.8}}, "undoped_carriers_of_each_sign_per_cm3": {"300 K": 1.2e+18, "600 K": 1.5e+19, "900 K": 5.5e+19}, "fermi_level_above_the_conduction_band_bottom_eV": {"300 K": [-0.05, -0.01, 0.07, 0.19], "600 K": [-0.09, -0.07, 0.01, 0.17], "900 K": [-0.12, -0.12, -0.06, 0.13]}, "conductivity_mass_in_electron_masses": {"300 K": [0.46, 0.48, 0.6, 0.92], "600 K": [0.74, 0.74, 0.79, 1.0], "900 K": [0.96, 0.96, 0.98, 1.1]}, "seebeck_mass_in_electron_masses": {"300 K": [0.89, 0.95, 1.5, 2.7], "600 K": [1.8, 1.9, 2.0, 2.6], "900 K": [2.3, 2.3, 2.3, 2.5]}, "highest_power_factor_over_relaxation_time_1e10_W_per_m_K2_s": {"300 K": 19, "600 K": 50, "900 K": 71}, "doping_at_that_power_factor_per_cm3": {"300 K": 7e+20, "600 K": 9e+20, "900 K": 1e+21}, "seebeck_coefficient_at_that_power_factor_microvolt_per_K": {"300 K": -90, "600 K": -138, "900 K": -168}, "with_a_coefficient_of_at_least_100_microvolt_per_K": {"highest_power_factor_over_relaxation_time_1e10_W_per_m_K2_s": {"300 K": 19}, "doping_at_that_power_factor_per_cm3": {"300 K": 5e+20}, "seebeck_coefficient_at_that_power_factor_microvolt_per_K": {"300 K": -100}}, "gap_of_these_bands_eV": 0.12}, "structure": {"cell": {"a": 3.684, "b": 15.705, "c": 5.734}, "sites": [["Cu", "4a", 0, 0.0501, 0], ["Pt", "4a", 0, 0.3177, 0.017], ["P", "4a", 0, 0.2685, 0.4093], ["S", "4a", 0, 0.0846, 0.621], ["S", "4a", 0, 0.3784, 0.628]], "relaxed_in": "r²SCAN", "starting_structure": "a calculated one, made by putting other elements into a structure from the Materials Project or the Crystallography Open Database and relaxing it with the learned potential PET-OMat"}, "ground_state": {"method": "r²SCAN", "program": "dft", "energy_above_hull_meV_per_atom": 0, "magnetic_order": "none"}, "notes_on_the_results": {"notes": ["The undoped crystal's own electrons and holes change the coefficient by 10 μV/K or more up to 10¹⁹ per cm³ at 300 K, up to 10²⁰ at 600 K and up to 10²⁰ at 900 K, and the second set's often at heavier doping and lower temperature too. Those values hang on the gap, and on giving electrons and holes the same relaxation time. r²SCAN usually makes a gap too narrow. HSE06 gives these bands a gap of 0.71 eV.", "The bands have a gap of 0.12 eV, against a gap of 0.13 eV without spin–orbit coupling. A narrow gap or an overlap can change much with the method, and these results with it.", "Within 0.3 eV of their bottom, the conduction bands have minima at a point near k = (0.35, 0, 0.39) (4 valleys, in one spin–orbit branch), at a point near k = (0.27, 0.99, 0) (2 valleys, in one spin–orbit branch, 0.07 eV higher), at a point near k = (0.34, 0.01, 0.4) (4 valleys, in one spin–orbit branch, 0.08 eV higher), at a point near k = (0.26, 1, 0) (2 valleys, in one spin–orbit branch, 0.12 eV higher) and further off at other points. Here k is in the reciprocal axes of the conventional cell. Valleys with a barrier of under 15 meV between them count as one. Where the coupling parts the spins, a valley that is named for a point may lie beside it.", "The undoped values hang on the gap, and the coefficient above all on the assumption that electrons and holes have the same relaxation time. At 300, 600 and 900 K the two sets disagree even in its sign, so the bands alone don't settle it.", "The highest power factor is sought among the dopings of 10¹⁷ to 10²¹ per cm³ that give the coefficient the carriers' own sign, and leave the Fermi level within 0.5 eV of the gap. At 900 K it is still rising at one of those limits. At 300 K its coefficient is under 100 μV/K in size, so the carriers' own conduction of heat would leave a poor thermoelectric."]}, "run_times": {"this_property": ["r²SCAN+SOC single point with band energies, 4 runs (10 atoms, 135 k-points): from 13 s (bands at 4 k-points) to 71 s (bands at 205 k-points) on 16 vCPUs (AMD EPYC), summing to 2.2 min.", "BoltzTraP2, band interpolation and Boltzmann transport (10 atoms, 16 bands, 370 irreducible k-points): 21 s on 4 vCPUs (AMD EPYC).", "BoltzTraP2, band interpolation and search for valleys (10 atoms, 16 bands, 370 irreducible k-points): 15 s on 4 vCPUs (AMD EPYC).", "Together these used 38 vCPU-minutes."]}}